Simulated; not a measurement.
{"formula": "Ca7TaSi2N9", "space_group": "P2_1/m", "property": "electric field gradients and quadrupole couplings", "method": {"name": "r²SCAN", "program": "dft", "known_error": "In our tests on 74 crystals, 83 quadrupole couplings of various elements lay typically 10% from the measured ones, and within 25% four times in five, though small ones can be far off."}, "notes": ["The gradients are for atoms at rest. Vzz is the tensor's principal value of largest size. A coupling is the size of eQVzz/h, for the isotope's tabulated quadrupole moment Q (Stone, IAEA, INDC(NDS)-0833, 2021). A site's number counts its element's sites in the structure's order.", "Spin–orbit coupling is left out, which can move the gradients at and beside Ta. In our tests it moved some heavy elements' by next to nothing, and Bi's in Bi₂Se₃ by over half.", "The remaining notes are on the crystal's structure and ground state.", "The gap in r²SCAN is typically 20 to 30% too narrow, by our tests."], "caution": "Some of these results are doubtful; see the notes after them.", "structure": {"cell": {"a": 6.024, "b": 9.882, "c": 8.957, "beta": 91.92}, "sites": [["Ca", "2e", 0.091, 0.25, 0.1994], ["Ca", "4f", 0.0683, 0.5775, 0.1694], ["Ca", "4f", 0.2481, 0.0784, 0.505], ["Ca", "4f", 0.4318, 0.5569, 0.8339], ["Ta", "2e", 0.7202, 0.25, 0.4395], ["Si", "2e", 0.3235, 0.25, 0.9378], ["Si", "2e", 0.5415, 0.25, 0.7225], ["N", "2e", 0.2474, 0.25, 0.7407], ["N", "2e", 0.443, 0.25, 0.3331], ["N", "2e", 0.6198, 0.25, 0.9157], ["N", "4f", 0.1158, 0.5987, 0.6572], ["N", "4f", 0.2325, 0.1005, 0.0178], ["N", "4f", 0.3645, 0.6109, 0.371]], "relaxed_in": "r²SCAN", "starting_structure": "a guess, made by putting other elements into another crystal's structure, and relaxing or resizing it with learned potentials"}, "values": {"sites": {"Ca1": {"Vzz_1e21_V_per_m2": 6.66, "asymmetry": 0.54, "isotope": "43Ca", "quadrupole_coupling_size_MHz": 6.57, "highest_NQR_line_MHz": 1.37}, "Ca2": {"Vzz_1e21_V_per_m2": -3.26, "asymmetry": 0.69, "isotope": "43Ca", "quadrupole_coupling_size_MHz": 3.21, "highest_NQR_line_MHz": 0.653}, "Ca3": {"Vzz_1e21_V_per_m2": -1.72, "asymmetry": 0.94, "isotope": "43Ca", "quadrupole_coupling_size_MHz": 1.69, "highest_NQR_line_MHz": 0.329}, "Ca4": {"Vzz_1e21_V_per_m2": 5.79, "asymmetry": 0.43, "isotope": "43Ca", "quadrupole_coupling_size_MHz": 5.71, "highest_NQR_line_MHz": 1.2}, "Ta": {"Vzz_1e21_V_per_m2": 35.2, "asymmetry": 0.14, "isotope": "181Ta", "quadrupole_coupling_size_MHz": 2696, "highest_NQR_line_MHz": 576}, "Si1": {"Vzz_1e21_V_per_m2": 2.84, "asymmetry": 0.76}, "Si2": {"Vzz_1e21_V_per_m2": 2.43, "asymmetry": 0.43}, "N1": {"Vzz_1e21_V_per_m2": -1.65, "asymmetry": 0.31, "Vzz_axis": "along b", "isotope": "14N", "quadrupole_coupling_size_MHz": 0.818, "highest_NQR_line_MHz": 0.676}, "N2": {"Vzz_1e21_V_per_m2": -2.05, "asymmetry": 0.54, "Vzz_axis": "at 12° to its shortest bond (to Ta)", "isotope": "14N", "quadrupole_coupling_size_MHz": 1.01, "highest_NQR_line_MHz": 0.899}, "N3": {"Vzz_1e21_V_per_m2": -1.54, "asymmetry": 0.46, "Vzz_axis": "along b", "isotope": "14N", "quadrupole_coupling_size_MHz": 0.763, "highest_NQR_line_MHz": 0.66}, "N4": {"Vzz_1e21_V_per_m2": 1.91, "asymmetry": 0.53, "Vzz_axis": "at 79° to its shortest bond (to Ta)", "isotope": "14N", "quadrupole_coupling_size_MHz": 0.942, "highest_NQR_line_MHz": 0.831}, "N5": {"Vzz_1e21_V_per_m2": 1.62, "asymmetry": 0.48, "Vzz_axis": "at 16° to its shortest bond (to Si)", "isotope": "14N", "quadrupole_coupling_size_MHz": 0.802, "highest_NQR_line_MHz": 0.698}, "N6": {"Vzz_1e21_V_per_m2": 1.19, "asymmetry": 0.69, "Vzz_axis": "at 87° to its shortest bond (to Si)", "isotope": "14N", "quadrupole_coupling_size_MHz": 0.588, "highest_NQR_line_MHz": 0.542}}}, "ground_state": {"method": "r²SCAN", "program": "dft", "energy_above_hull_meV_per_atom": 0, "magnetic_order": "none"}, "notes_on_the_results": {"notes": ["By Löwdin's projections, N1's p orbital along the axis of Vzz holds 1.56 electrons, and the two across it 1.47 each on average; N2's p orbital along the axis of Vzz holds 1.41 electrons, and the two across it 1.41 each on average; N4's p orbital along the axis of Vzz holds 1.41 electrons, and the two across it 1.45 each on average. These counts move charge from anions to cations, so they compare only between sites with like neighbours, and to about 0.03 electron. In our tests an imbalance of under 0.2 electron followed the gradient poorly.", "Where the asymmetry is near 1, Vzz's sign and axis say little."]}, "run_times": {"this_property": ["r²SCAN single point with electric field gradients (38 atoms, 72 k-points): 16 s on 16 vCPUs (AMD EPYC).", "r²SCAN single point (38 atoms, 72 k-points): 40 s on 16 vCPUs (AMD EPYC).", "Together these used 15 vCPU-minutes."]}}